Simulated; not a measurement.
{"formula": "SrMgF4", "space_group": "P2_1/c", "property": "Bader charges", "method": {"name": "r²SCAN, with Bader's analysis of the density", "program": "our DFT code", "known_error": "In our tests on over 100 crystals, our DFT code's and VASP's mean charges of an element differed by 0.01 e in the median, and by about 0.3 e at most, in perchlorates, where our DFT code's match a calculation with all the electrons."}, "notes": ["A Bader charge is not an oxidation state: in a salt it's usually smaller, and in an alloy it also counts how the atoms share the space.", "Our own script averages the atoms' charges, and gives any maximum of the density on a bond between two like atoms of a non-metal or metalloid to those atoms.", "The remaining notes are on the crystal's structure and ground state.", "The gap of a halide in r²SCAN is typically 25 to 35% too narrow, by our tests."], "caution": "The crystal's structure or ground state is in some doubt; see the notes after the results.", "structure": {"cell": {"a": 7.536, "b": 5.562, "c": 7.862, "beta": 101.84}, "sites": [["Sr", "4e", 0.1764, 0.2284, 0.4089], ["Mg", "4e", 0.3339, 0.7269, 0.2031], ["F", "4e", 0.1116, 0.5165, 0.1661], ["F", "4e", 0.1635, 0.5057, 0.639], ["F", "4e", 0.3299, 0.6745, 0.9493], ["F", "4e", 0.4408, 0.0933, 0.7802]], "relaxed_in": "r²SCAN", "starting_structure": "a calculated one from the Alexandria database"}, "values": {"mean_charges_e": {"Sr": 1.73, "Mg": 1.79, "F": -0.88}, "mean_basin_volumes_Å3": {"Sr": 16.6, "Mg": 4.5, "F": 14.9}}, "ground_state": {"method": "r²SCAN", "program": "our DFT code", "energy_above_hull_meV_per_atom": 24, "magnetic_order": "none"}, "notes_on_the_results": {"notes": ["The remaining notes are on the crystal's structure and ground state.", "Another structure of this formula, a measured one (COD 2012071) in space group P2_1, lies 8 meV per atom below the crystal."]}, "run_times": {"this_property": ["Our DFT code, r²SCAN single point with Bader charges (24 atoms, 120 k-points): 16 s on 16 vCPUs (Intel Xeon)."]}}